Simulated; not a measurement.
{"formula": "InS", "space_group": "Pnnm", "property": "point defect", "of": {"defect": "Se on S's site"}, "method": {"name": "HSE06 supercell at one k-point, with the atoms held where r²SCAN left them after a search in PBEsol, and corrected for its size", "program": "VASP 6.6.1, with our DFT code for the band gap and the permittivities, and pydefect 0.10.1 for the correction", "known_error": "This sort of defect wasn't checked systematically, but donors' levels deeper than 0.1 eV were 0.3 eV from measured ones on average, and anion vacancies' 0.5 eV."}, "notes": ["Charges from +2 to −2 were calculated, in a supercell of 48 atoms whose images lie 10.2 Å apart. There, at one mean-value k-point, away from Γ, VASP relaxed 15 defect structures with PBEsol, and then, with r²SCAN, the best at each charge that the defect held. A relaxation stops, often at its first step in the second functional, once it is predicted to gain under 4 meV more in the first or 8 meV in the second, and that gain is counted. One that runs out of steps may have up to 50 meV left. The size correction (after Kumagai and Oba) uses a static permittivity of 12.7 to 15.5 by axis.", "An electron that might trap itself beside it wasn't sought. Only the nearest neighbours are listed, so longer bonds may be left out.", "The remaining notes are on the crystal's structure and ground state.", "The gap in r²SCAN is typically 20 to 30% too narrow, by our tests."], "caution": "Some of these results are doubtful; see the notes after them.", "values": {"host_band_gap_eV": 2.2, "stable_charges": [2, 0], "transition_levels": [{"charges": "+2/0", "above_valence_band_eV": 0.09, "below_conduction_band_eV": 2.11}]}, "structure": {"cell": {"a": 4.703, "b": 10.658, "c": 3.964}, "sites": [["In", "4g", 0.124, 0.1194, 0], ["S", "4g", 0.0417, 0.6552, 0]], "relaxed_in": "r²SCAN", "starting_structure": "a measured one from the Crystallography Open Database"}, "ground_state": {"method": "r²SCAN", "program": "our DFT code", "energy_above_hull_meV_per_atom": 0, "magnetic_order": "none"}, "notes_on_the_results": {"notes": ["VASP then ran HSE06 on two of the defect's structures and on the perfect cell, with the atoms held. Those are the states that were stable in r²SCAN or might become so, and the hybrid hasn't tested any other charge. The valence-band top is the perfect cell's highest level, moved by r²SCAN's step from its k-point to the true top, and the gap of 2.2 eV is HSE06's by our DFT code.", "As the Fermi level rises through the gap, the defect's charge goes from +2 to 0. (+2/0) lies 0.09 eV above the valence-band top and 2.11 eV below the conduction-band bottom. It takes more than one electron at once (negative U), and there the charge +1 lies at most 0.09 eV higher (as 0 with a free hole). No negative state was found to be stable in the gap.", "Counting from the valence-band top, the study from r²SCAN's energies, in the same gap, has (+2/0) at 0.03 eV.", "At a charge of 0, it has 3 In at 2.61 to 2.65 Å, where S had 3 In at 2.53 to 2.56 Å. At a charge of +2, it has 1 S at 2.24 Å and 1 In at 2.76 Å, where S had 3 In at 2.53 to 2.56 Å, and lies 0.6 Å off the site, and 2 In atoms have moved 0.8 to 0.9 Å away from the defect's site.", "That near the valence-band top, and at so high a charge, (+2/0) may not lie in the gap at all, given the error of the correction for the cell's size.", "Another form of this crystal is 5 meV per atom lower, so this one may be unstable to a distortion that this supercell can't hold.", "The remaining notes are on the crystal's structure and ground state.", "Its volume ends 7% larger than in the measured structure from which it began, which is beyond the usual error."]}, "run_times": {"this_property": ["Our DFT code, r²SCAN single point (8 atoms, 48 k-points): 4 s on 4 vCPUs (AMD EPYC).", "Our DFT code, HSE06 single point with band energies (8 atoms, 64 k-points, bands at 6 k-points): 62 s on 16 vCPUs (AMD EPYC).", "Our DFT code, r²SCAN single point with band energies (8 atoms, 96 k-points, bands at 4 k-points): 6 s on 4 vCPUs (AMD EPYC).", "Our DFT code, r²SCAN DFPT Γ-point phonons, permittivity and Born charges with their ground state (8 atoms, 80 k-points, further k-points of its own for the field's response): 22 s on 16 vCPUs (AMD EPYC).", "pydefect, finite-size charge corrections, 18 runs: 2 to 3 s each on 4 vCPUs, summing to 43 s.", "Its runs, timed or not, include those on the perfect crystal, and the semilocal search for the defect's structures."]}}